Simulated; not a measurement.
{"material": "amorphous Y₀.₇Nd₀.₃O₁.₅ on monolayer WSe₂", "family": "amorphous insulators on monolayer channels", "design": {"channel": "WSe2", "host": "Y", "guest": "Nd", "share": 0.3, "nitrogen": 0}, "what": "one periodic stack of amorphous Y₀.₇Nd₀.₃O₁.₅ and monolayer WSe₂, with two interfaces", "formula": "Nd14W12Y32H8O73Se24", "method": "A stack is periodic, with one perfect trigonal prismatic sheet of 12 formula units between the two faces of a film of the insulator. The film was melted and quenched alone by the learned potential PET-MAD, with every mass set to 25 u, and four hydrogens on each face, which extra anions balance (two H₂O in an oxide). Restraints kept it within 21 Å, the anions apart, and each hydrogen on an anion near its face. That potential, with D3's dispersion, laid the sheet on the film and set the stack's height. Then r²SCAN+rVV10 relaxed its atoms for up to about eight steps at Γ, and r²SCAN at one other k-point lined up the sheet and the film's middle by the potentials at their atoms. The insulator's edges are medians over 6 cells of the glass alone, which PET-MAD quenched and r²SCAN relaxed. They are from PBE0 with 1/ε∞ of exact exchange, in one snapshot of PET-MAD's zero-point and 300 K vibrations. The sheet is cut from the 2H crystal, as r²SCAN+rVV10 relaxes that. Its edges are the free sheet's in HSE06, each moved as spin–orbit coupling moves r²SCAN's. The code is our DFT code, but for the crystal, the spin–orbit shifts and the glass's ε∞, which are VASP's.", "check_against_measurements": {"summary": "This method failed its check, against 20 barriers for holes by photoemission on MoS₂ and WS₂ of one or more layers. A change of insulator was 1.31 eV off (root mean square), where 0.5 was allowed and predicting no change gives 1.28. The values were 1.0 eV off, and the worst, one each of TiO₂ and ZnO, 2.5 eV. Three changes of channel on silica were 0.95 eV off, against 0.57. Six conduction edges by internal photoemission were from 0.4 eV too low to 1.4 eV too high. These figures are from before hydrogen was tethered to the anions in the melt. The channel's gap, which the barrier for electrons subtracts, is unchecked, as are the density, the permittivity and the bonds.", "properties": {}}, "known_limit": "Where our DFT code holds a lanthanide's 4f shell in the core, it uses pslibrary's PAW files with an added f projector. That projector was set by agreement with VASP, so a repeat in VASP isn't wholly independent.", "caveats": ["The barriers rest on the dipoles of the film's faces, which the potential and the assumed amount of hydrogen set, and the standard errors leave that out. The potential feels no long-range field, and nothing keeps a film unpolarised. So a stack's barriers are for the film's middle, between faces whose own can differ by 2 eV. An insulator that is grown on a sheet may meet it quite differently, and its screening of the sheet's gap isn't included.", "A stack has a gap if r²SCAN gives it over 0.3 eV at its one k-point. The others are averaged in, and the mean is unsound if they are the majority.", "The learned potential treated Nd as La. DFT has Nd with its 4f shell in the core, so the edges leave out any 4f levels.", "By our own rule, a cell is partly crystallised if its cations' strongest Bragg peak is over half a perfect crystal's. Glassy ones have 0.15 to 0.4 of it, and some lie between.", "The hybrid's gaps of these glasses can miss those of real films by about 2 eV either way. Silica's is 9.9 eV against a measured 8.9 (Afanas'ev and Stesmans, 2000).", "The quick quench leaves defects in some films, such as molecules of water, or silicon with under four anions."], "this_stack": {"electron_barrier_ev": 2.641, "hole_barrier_ev": 0.914, "r2scan_gap_at_one_k_point_ev": 1.623}, "mean_of_all_stacks": {"electron_barrier_ev": 2.738, "hole_barrier_ev": 0.817, "percent_with_a_gap": 100.0}, "partly_crystallised": false, "strongest_bragg_peak_of_the_cations": 0.374, "closest_pair_across_without_hydrogen": {"atoms": "Se–O", "angstrom": 2.93}, "hydrogens_on_no_anion": 0, "oxygens_with_two_or_more_hydrogens": 0, "quench_ps": 13.8, "structure_from_learned_potential": {"lattice_angstrom": [[11.424, 0.0, 0.0], [-5.712, 9.894, 0.0], [0.0, 0.0, 25.174]], "sites_fractional": [["W", 0.1539, 0.6988, 0.0647], ["Se", 0.8169, 0.3656, 0.0005], ["Se", 0.8197, 0.3649, 0.128], ["W", 0.3214, 0.0321, 0.067], ["Se", 0.987, 0.7, 0.9992], ["Se", 0.9884, 0.6993, 0.1316], ["W", 0.1552, 0.2016, 0.067], ["Se", 0.8198, 0.8647, 0.0001], ["Se", 0.819, 0.8646, 0.1324], ["W", 0.3212, 0.5309, 0.0642], ["Se", 0.9871, 0.1953, 0.0003], ["Se", 0.9855, 0.1997, 0.1319], ["W", 0.4872, 0.8651, 0.0653], ["Se", 0.1544, 0.5323, 0.9976], ["Se", 0.1557, 0.5315, 0.1292], ["W", 0.4858, 0.3649, 0.0661], ["Se", 0.1536, 0.0335, 0.0027], ["Se", 0.1529, 0.0315, 0.1324], ["W", 0.653, 0.699, 0.0661], ["Se", 0.3207, 0.3633, 0.9989], ["Se", 0.3215, 0.3674, 0.1326], ["W", 0.8188, 0.0304, 0.0663], ["Se", 0.4881, 0.6992, 0.9987], ["Se", 0.4851, 0.6977, 0.1313], ["W", 0.6492, 0.1943, 0.0651], ["Se", 0.3216, 0.8675, 0.9999], ["Se", 0.3195, 0.8629, 0.1318], ["W", 0.8205, 0.5363, 0.0656], ["Se", 0.4843, 0.1976, 0.9998], ["Se", 0.4875, 0.1989, 0.1326], ["W", 0.9852, 0.8642, 0.0664], ["Se", 0.6524, 0.5326, 0.0001], ["Se", 0.6532, 0.5324, 0.1323], ["W", 0.9894, 0.3656, 0.0642], ["Se", 0.6545, 0.0307, 0.9991], ["Se", 0.6518, 0.031, 0.1318], ["O", 0.7018, 0.0966, 0.38], ["Y", 0.0667, 0.3461, 0.8237], ["Nd", 0.4623, 0.6699, 0.6167], ["O", 0.5776, 0.3873, 0.8857], ["O", 0.7291, 0.0784, 0.6978], ["O", 0.815, 0.8635, 0.5944], ["O", 0.8977, 0.862, 0.8626], ["O", 0.6869, 0.1721, 0.5854], ["O", 0.9703, 0.6903, 0.514], ["O", 0.1445, 0.647, 0.6908], ["Y", 0.4336, 0.363, 0.8181], ["O", 0.8183, 0.6425, 0.7398], ["Y", 0.8708, 0.3311, 0.2426], ["O", 0.9911, 0.3503, 0.418], ["O", 0.0255, 0.3505, 0.7377], ["Y", 0.3987, 0.0057, 0.8544], ["Y", 0.368, 0.7796, 0.5094], ["O", 0.1524, 0.6037, 0.3304], ["O", 0.8295, 0.0895, 0.5082], ["Y", 0.3155, 0.8525, 0.7276], ["Nd", 0.7319, 0.0605, 0.8437], ["Y", 0.9578, 0.7929, 0.4389], ["O", 0.7387, 0.6771, 0.4576], ["O", 0.618, 0.6828, 0.6845], ["Y", 0.3485, 0.5119, 0.4778], ["Y", 0.6484, 0.757, 0.3986], ["O", 0.478, 0.1552, 0.5192], ["Y", 0.3747, 0.3282, 0.3778], ["O", 0.6035, 0.1317, 0.8858], ["Y", 0.7529, 0.3598, 0.8748], ["Y", 0.9455, 0.1372, 0.7163], ["Nd", 0.3175, 0.2129, 0.6776], ["O", 0.8721, 0.9162, 0.3897], ["Y", 0.2651, 0.0224, 0.331], ["O", 0.3217, 0.4891, 0.39], ["O", 0.0162, 0.5559, 0.2298], ["Y", 0.6746, 0.4588, 0.4407], ["Y", 0.4181, 0.6688, 0.8332], ["O", 0.2821, 0.588, 0.558], ["Y", 0.0557, 0.0239, 0.58], ["O", 0.7717, 0.0067, 0.2533], ["O", 0.547, 0.8053, 0.3374], ["Y", 0.4614, 0.335, 0.5468], ["Nd", 0.0074, 0.1533, 0.4542], ["O", 0.8328, 0.9064, 0.7374], ["Nd", 0.6379, 0.1033, 0.4761], ["O", 0.7701, 0.2835, 0.7977], ["Nd", 0.4576, 0.0317, 0.6043], ["Nd", 0.2769, 0.0165, 0.479], ["O", 0.123, 0.8426, 0.3817], ["O", 0.46, 0.8567, 0.6638], ["O", 0.549, 0.8958, 0.5595], ["O", 0.2819, 0.4286, 0.8069], ["O", 0.0687, 0.9328, 0.2778], ["O", 0.2043, 0.6217, 0.457], ["O", 0.5592, 0.5825, 0.8358], ["Nd", 0.3413, 0.7561, 0.379], ["Nd", 0.9308, 0.5146, 0.7517], ["O", 0.4006, 0.0639, 0.6919], ["O", 0.6583, 0.2014, 0.2615], ["Y", 0.7645, 0.3835, 0.5966], ["Nd", 0.0012, 0.6634, 0.3161], ["O", 0.8187, 0.6093, 0.6228], ["Y", 0.8619, 0.7961, 0.6725], ["O", 0.9882, 0.1584, 0.6217], ["Y", 0.6213, 0.1874, 0.7301], ["O", 0.1347, 0.5603, 0.8083], ["O", 0.9792, 0.4565, 0.5676], ["Nd", 0.0772, 0.7002, 0.5996], ["Y", 0.8005, 0.3126, 0.3712], ["Y", 0.6005, 0.0063, 0.3052], ["O", 0.3433, 0.7897, 0.8729], ["O", 0.6011, 0.3259, 0.3693], ["O", 0.7644, 0.382, 0.6885], ["O", 0.8972, 0.5753, 0.4047], ["O", 0.5868, 0.5578, 0.344], ["O", 0.8973, 0.5636, 0.8454], ["O", 0.6306, 0.8398, 0.8142], ["O", 0.126, 0.2113, 0.3646], ["O", 0.181, 0.852, 0.7919], ["O", 0.5095, 0.3384, 0.7429], ["O", 0.5113, 0.9987, 0.7814], ["Y", 0.1234, 0.3801, 0.5865], ["Y", 0.7475, 0.6632, 0.5461], ["O", 0.3884, 0.937, 0.3159], ["O", 0.9466, 0.2657, 0.3044], ["O", 0.3694, 0.2349, 0.2986], ["O", 0.2734, 0.1576, 0.5866], ["Y", 0.2273, 0.5193, 0.7234], ["O", 0.4906, 0.7259, 0.4533], ["Nd", 0.1027, 0.0121, 0.8083], ["O", 0.8262, 0.4464, 0.299], ["Y", 0.1209, 0.7068, 0.8587], ["O", 0.5208, 0.5612, 0.5539], ["O", 0.1303, 0.1206, 0.7278], ["O", 0.6854, 0.4503, 0.5302], ["Y", 0.9884, 0.5108, 0.4741], ["O", 0.3011, 0.1265, 0.4049], ["O", 0.0635, 0.8833, 0.6361], ["O", 0.3218, 0.1469, 0.8325], ["Y", 0.7645, 0.0336, 0.5891], ["O", 0.3947, 0.709, 0.7527], ["O", 0.765, 0.3288, 0.4568], ["O", 0.9542, 0.1314, 0.8103], ["O", 0.9177, 0.3003, 0.8919], ["Nd", 0.5887, 0.3562, 0.2815], ["O", 0.4546, 0.3944, 0.46], ["Y", 0.609, 0.8656, 0.7261], ["O", 0.5406, 0.3358, 0.6268], ["O", 0.0469, 0.9816, 0.4938], ["O", 0.2791, 0.4416, 0.6534], ["Y", 0.127, 0.4086, 0.3536], ["O", 0.4105, 0.9314, 0.4479], ["O", 0.2679, 0.8679, 0.5565], ["O", 0.1722, 0.3139, 0.5134], ["Nd", 0.951, 0.0531, 0.3161], ["Y", 0.644, 0.4945, 0.6872], ["Y", 0.7494, 0.7302, 0.8041], ["O", 0.1727, 0.9114, 0.892], ["H", 0.1064, 0.5946, 0.2153], ["H", 0.5394, 0.5951, 0.3247], ["H", 0.0864, 0.9484, 0.2402], ["H", 0.7438, 0.9399, 0.2255], ["H", 0.9413, 0.2899, 0.9276], ["H", 0.6021, 0.482, 0.8873], ["H", 0.1672, 0.9458, 0.9262], ["H", 0.9149, 0.8309, 0.8955]]}, "structure_after_r2scan": {"lattice_angstrom": [[11.424, 0.0, 0.0], [-5.712, 9.894, 0.0], [0.0, 0.0, 25.174]], "sites_fractional": [["W", 0.1675, 0.729, 0.0664], ["Se", 0.8324, 0.3963, 0.001], ["Se", 0.8317, 0.395, 0.1307], ["W", 0.3345, 0.062, 0.0676], ["Se", 0.0002, 0.7296, 0.0003], ["Se", 0.0018, 0.7291, 0.1337], ["W", 0.1685, 0.2302, 0.0682], ["Se", 0.8337, 0.8961, 0.0012], ["Se", 0.8338, 0.895, 0.1339], ["W", 0.3347, 0.5625, 0.0657], ["Se", 0.0013, 0.2273, 0.0021], ["Se", 0.0002, 0.2303, 0.1342], ["W", 0.5016, 0.8961, 0.067], ["Se", 0.1673, 0.5625, 0.9992], ["Se", 0.1695, 0.563, 0.1321], ["W", 0.5011, 0.3949, 0.0667], ["Se", 0.1676, 0.0639, 0.0022], ["Se", 0.1673, 0.0619, 0.1341], ["W", 0.667, 0.7289, 0.0673], ["Se", 0.3341, 0.3941, 0.0002], ["Se", 0.336, 0.3979, 0.1333], ["W", 0.8327, 0.0619, 0.068], ["Se", 0.5022, 0.7303, 1.0], ["Se", 0.4996, 0.7283, 0.1332], ["W", 0.6638, 0.2255, 0.0663], ["Se", 0.3359, 0.8967, 0.0006], ["Se", 0.3337, 0.8944, 0.1337], ["W", 0.8337, 0.5651, 0.0669], ["Se", 0.4985, 0.2269, 0.9999], ["Se", 0.501, 0.2288, 0.1338], ["W", 0.0004, 0.8952, 0.0674], ["Se", 0.6668, 0.5633, 0.0004], ["Se", 0.6666, 0.562, 0.1337], ["W", 0.0023, 0.3967, 0.0664], ["Se", 0.6677, 0.0611, 0.0001], ["Se", 0.6662, 0.0622, 0.1341], ["O", 0.6917, 0.087, 0.3795], ["Y", 0.0715, 0.3444, 0.8244], ["Nd", 0.4455, 0.6446, 0.6193], ["O", 0.5773, 0.3881, 0.8879], ["O", 0.7436, 0.0724, 0.7253], ["O", 0.8129, 0.8598, 0.5927], ["O", 0.9226, 0.8504, 0.86], ["O", 0.6816, 0.1584, 0.6181], ["O", 0.9623, 0.6797, 0.5129], ["O", 0.1477, 0.645, 0.685], ["Y", 0.4313, 0.3603, 0.818], ["O", 0.8147, 0.6323, 0.7394], ["Y", 0.865, 0.3281, 0.2448], ["O", 0.9853, 0.3383, 0.4181], ["O", 0.0222, 0.3407, 0.7388], ["Y", 0.4024, 0.0021, 0.8519], ["Y", 0.3581, 0.7701, 0.5085], ["O", 0.1482, 0.5902, 0.3277], ["O", 0.8225, 0.0955, 0.5081], ["Y", 0.3197, 0.8516, 0.7247], ["Nd", 0.732, 0.0708, 0.8231], ["Y", 0.9509, 0.7854, 0.4398], ["O", 0.7308, 0.6659, 0.4569], ["O", 0.6197, 0.6745, 0.6797], ["Y", 0.3398, 0.5029, 0.477], ["Y", 0.6363, 0.7409, 0.397], ["O", 0.4862, 0.1523, 0.5191], ["Y", 0.366, 0.3136, 0.3788], ["O", 0.6077, 0.1248, 0.882], ["Y", 0.746, 0.3519, 0.8713], ["Y", 0.9584, 0.1302, 0.7161], ["Nd", 0.3209, 0.2037, 0.6747], ["O", 0.8592, 0.909, 0.3917], ["Y", 0.2528, 0.0078, 0.3334], ["O", 0.3169, 0.4788, 0.3893], ["O", 0.017, 0.5515, 0.2277], ["Y", 0.6686, 0.4465, 0.4423], ["Y", 0.4262, 0.6698, 0.8301], ["O", 0.2754, 0.5797, 0.5576], ["Y", 0.0506, 0.0164, 0.5791], ["O", 0.7556, 0.9785, 0.2575], ["O", 0.5353, 0.7933, 0.3375], ["Y", 0.4582, 0.3299, 0.5469], ["Nd", 0.0018, 0.1458, 0.4545], ["O", 0.8426, 0.8964, 0.736], ["Nd", 0.6235, 0.0827, 0.4697], ["O", 0.755, 0.2877, 0.7914], ["Nd", 0.4502, 0.0256, 0.5996], ["Nd", 0.2762, 0.0149, 0.4824], ["O", 0.1107, 0.8265, 0.382], ["O", 0.4863, 0.8614, 0.657], ["O", 0.5513, 0.9238, 0.5462], ["O", 0.2861, 0.4338, 0.8108], ["O", 0.0437, 0.9099, 0.2832], ["O", 0.1977, 0.6087, 0.4557], ["O", 0.5667, 0.5812, 0.8342], ["Nd", 0.3322, 0.744, 0.3793], ["Nd", 0.9199, 0.5004, 0.7528], ["O", 0.3975, 0.0539, 0.6862], ["O", 0.6517, 0.1924, 0.26], ["Y", 0.7582, 0.3728, 0.5971], ["Nd", 0.9959, 0.6517, 0.3201], ["O", 0.819, 0.6, 0.6205], ["Y", 0.862, 0.7842, 0.6705], ["O", 0.9836, 0.1503, 0.6216], ["Y", 0.6265, 0.1743, 0.7152], ["O", 0.1295, 0.5572, 0.8019], ["O", 0.9721, 0.4475, 0.5673], ["Nd", 0.0686, 0.6897, 0.5979], ["Y", 0.7971, 0.3049, 0.3731], ["Y", 0.5882, 0.9946, 0.3058], ["O", 0.3411, 0.7812, 0.8694], ["O", 0.5915, 0.3106, 0.3718], ["O", 0.7639, 0.383, 0.687], ["O", 0.8892, 0.5604, 0.4042], ["O", 0.5782, 0.5416, 0.34], ["O", 0.8987, 0.5563, 0.844], ["O", 0.6361, 0.8386, 0.8112], ["O", 0.1142, 0.1968, 0.3676], ["O", 0.1878, 0.8573, 0.7888], ["O", 0.4865, 0.337, 0.7387], ["O", 0.5027, 0.9945, 0.7769], ["Y", 0.1142, 0.371, 0.5859], ["Y", 0.7423, 0.6557, 0.546], ["O", 0.377, 0.9234, 0.3178], ["O", 0.9383, 0.2534, 0.3038], ["O", 0.3579, 0.2193, 0.2997], ["O", 0.2728, 0.1445, 0.5829], ["Y", 0.2184, 0.5158, 0.7227], ["O", 0.4827, 0.7185, 0.4519], ["Nd", 0.1103, 0.0148, 0.8076], ["O", 0.818, 0.438, 0.3008], ["Y", 0.1223, 0.7077, 0.8528], ["O", 0.5155, 0.5553, 0.5551], ["O", 0.1407, 0.1164, 0.728], ["O", 0.6791, 0.4427, 0.5306], ["Y", 0.9814, 0.4984, 0.4746], ["O", 0.2927, 0.1136, 0.4063], ["O", 0.0594, 0.8743, 0.6331], ["O", 0.3204, 0.1458, 0.8386], ["Y", 0.7526, 0.0221, 0.5857], ["O", 0.3972, 0.7033, 0.7478], ["O", 0.7588, 0.3161, 0.4582], ["O", 0.9683, 0.1289, 0.8109], ["O", 0.9117, 0.2962, 0.888], ["Nd", 0.5814, 0.3425, 0.2863], ["O", 0.4484, 0.3858, 0.4606], ["Y", 0.6133, 0.8501, 0.7225], ["O", 0.5376, 0.3271, 0.6263], ["O", 0.0469, 0.9775, 0.4927], ["O", 0.2742, 0.4349, 0.6525], ["Y", 0.1215, 0.3955, 0.3538], ["O", 0.3922, 0.9177, 0.4458], ["O", 0.2579, 0.8561, 0.5551], ["O", 0.1622, 0.3049, 0.5127], ["Nd", 0.9385, 0.0397, 0.319], ["Y", 0.6398, 0.4868, 0.6877], ["Y", 0.7599, 0.7307, 0.8041], ["O", 0.1859, 0.9014, 0.8989], ["H", 0.1092, 0.579, 0.2371], ["H", 0.5264, 0.5755, 0.3215], ["H", 0.0554, 0.9187, 0.2451], ["H", 0.7182, 0.8883, 0.2434], ["H", 0.9041, 0.2395, 0.9175], ["H", 0.6042, 0.4837, 0.886], ["H", 0.1756, 0.9675, 0.9185], ["H", 0.9442, 0.8187, 0.8919]]}, "definitions": "The barrier for holes is the channel's valence edge less the insulator's, and that for electrons is the insulator's conduction edge less the channel's. By our own rule, the glass's valence edge passes over one filled level for every 20 anions, which in oxides usually puts it 0.2 to 0.7 eV under the highest, and with nitrogen can put it further. Its conduction edge passes over up to as many empty levels that are spread over fewer than ten atoms.", "run_times": ["r²SCAN and HSE06 on the channel in our DFT code, 2 runs (3 to 12 atoms): 24 to 45 s each on 16 vCPUs (AMD EPYC, Intel Xeon).", "melt, quench and vibrations of the glass with PET-MAD, 6 runs (100 atoms): 1,949 to 3,194 s each on 4 vCPUs (AMD EPYC).", "r²SCAN relaxation of the glass in our DFT code, 6 runs (100 atoms): 125 to 705 s each on 16 vCPUs (AMD EPYC).", "levels of the glass in our DFT code, once with HSE06 and twice with dielectric-dependent PBE0, 6 runs (100 atoms): 237 to 841 s each on 16 vCPUs (AMD EPYC, Intel Xeon).", "melt and quench of the film with PET-MAD, 16 runs (127 atoms): 1,577 to 3,429 s each on 4 vCPUs (AMD EPYC).", "relaxation of the sheet on the film with PET-MAD and D3, 16 runs (163 atoms): 368 to 1,013 s each on 4 vCPUs (AMD EPYC).", "r²SCAN+rVV10 relaxation of the stack in our DFT code, 16 runs (163 atoms): 98 to 196 s each on 16 vCPUs (AMD EPYC, Intel Xeon)."]}